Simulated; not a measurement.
{"formula": "MnSnO4", "space_group": "I4_1md", "property": "orbital make-up of the electronic states", "method": {"name": "r²SCAN+U (U = 1.7 eV on Mn), with Löwdin's projections of the states", "program": "our DFT code", "known_error": "In our tests on eleven compounds of Cr to Ni, VASP's U, which acts on other orbitals than our DFT code's, gave the d states 1 to 9 points more of the valence edge, in one made the lowest empty state another band's, and moved the d states' centre up by up to 0.4 eV and the anion's p down by up to 0.6 in the five where those were compared, while another choice of orbitals often changes a share by 10 to 60% of itself."}, "notes": ["Our DFT code projects the states on free atoms' orbitals, made orthogonal by Löwdin's method, and our own script averages over energy, so counts and shares are approximate.", "A shell's centre is the mean energy of the middle 80% of its filled states, over all its element's atoms, and its marks are the means around their 10% and 90% points. Its count includes its share of the bonds, so a formally empty shell has one too.", "What a shell has below the lowest energy that is counted, as in the 2s bands of N, O and F, is left out, so its count can be short.", "Energies are from the valence-band top, and states are counted down to −12 eV, or −17 for Sn 5s. A shell may have gaps between its marks, so its centre is a mean and needn't be a level. Weight in a distant band can pull a mark far out, and the centre too.", "The U lowers the filled states of the shell that it acts on and raises the empty ones, so these figures depend on its size.", "The shares of the highest filled and the lowest empty state are means over any states that are degenerate with them. Those within 0.3 eV can differ, since a flatter band nearby can outweigh that state.", "The rest of the states lies in shells that aren't named, such as most elements' outer s, or in no orbital, as between the atoms. Most metals' empty p shells aren't projected on, so their neighbours' counts and shares take in part of that weight.", "These states are calculated without spin–orbit coupling, which would split Sn 5p.", "The remaining notes are on the crystal's structure and ground state.", "In our tests on oxides, the gap in r²SCAN with a U missed measured ones by 0.5 eV on average, and was about as often too wide as too narrow.", "r²SCAN+U can choose the wrong magnetic order, or give one to a crystal that really has none."], "values": {"filled_shells": {"Mn 3d": {"electrons_per_atom": 4.7, "centre_eV": -4.2, "lower_mark_eV": -6.0, "upper_mark_eV": -1.7}, "Sn 5s": {"electrons_per_atom": 0.6, "centre_eV": -6.85, "lower_mark_eV": -8.0, "upper_mark_eV": -4.0}, "Sn 5p": {"electrons_per_atom": 0.8, "centre_eV": -4.38, "lower_mark_eV": -6.2, "upper_mark_eV": -2.2}, "O 2p": {"electrons_per_atom": 5.0, "centre_eV": -2.87, "lower_mark_eV": -5.9, "upper_mark_eV": -0.8}}, "shares_within_0.3_eV_of_the_valence_band_top_percent": {"O 2p": 98, "Mn 3d": 1, "the rest": 1}, "shares_within_0.3_eV_of_the_conduction_band_bottom_percent": {"Mn 3d": 59, "O 2p": 30, "Sn 5p": 1, "Sn 5s": 1, "the rest": 9}, "shares_of_the_highest_filled_state_percent": {"O 2p": 99, "Mn 3d": 1}, "shares_of_the_lowest_empty_state_percent": {"Mn 3d": 63, "O 2p": 25, "Sn 5p": 2, "Sn 5s": 1, "the rest": 10}}, "structure": {"cell": {"a": 6.478, "c": 6.119}, "sites": [["Mn", "4a", 0, 0, 0], ["Sn", "4a", 0, 0, 0.4963], ["O", "8b", 0, 0.303, 0.0107], ["O", "8b", 0, 0.3102, 0.4804]], "relaxed_in": "r²SCAN+U (U = 1.7 eV on Mn)", "starting_structure": "a calculated one from the Alexandria database"}, "ground_state": {"method": "r²SCAN+U", "program": "our DFT code", "energy_above_hull_meV_per_atom": 65, "magnetic_order": "antiferromagnetic"}, "notes_on_the_results": {"notes": ["The remaining notes are on the crystal's structure and ground state.", "The crystal lies 65 meV per atom above another structure of this formula, one from our own calculations in space group Pbcn."]}, "run_times": {"this_property": ["Our DFT code, r²SCAN+U single point with density of states (24 atoms, 75 k-points, 847-point k-mesh for the density of states, spin-polarised): 3.4 min on 16 vCPUs (AMD EPYC)."]}}